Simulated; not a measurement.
{"formula": "KTlF3", "space_group": "P-1", "property": "Bader charges", "method": {"name": "r²SCAN, with Bader's analysis of the density", "program": "our DFT code", "known_error": "In our tests on over 100 crystals, our DFT code's and VASP's mean charges of an element differed by 0.01 e in the median, and by about 0.3 e at most, in perchlorates, where our DFT code's match a calculation with all the electrons."}, "notes": ["Sites are numbered by element in the order of the structure's list, and are given only where an element's atoms differ by 0.05 e or more.", "A Bader charge is not an oxidation state: in a salt it's usually smaller, and in an alloy it also counts how the atoms share the space.", "Our own script averages the atoms' charges, and gives any maximum of the density on a bond between two like atoms of a non-metal or metalloid to those atoms.", "The values leave out spin–orbit coupling.", "The remaining notes are on the crystal's structure and ground state.", "The crystal's structure is within 0.1 Å of space group C2/m.", "The gap of a halide in r²SCAN is typically 25 to 35% too narrow, by our tests."], "caution": "The crystal's structure or ground state is in some doubt; see the notes after the results.", "values": {"mean_charges_e": {"K": 0.9, "Tl": 1.39, "F": -0.77}, "charges_of_unlike_sites_e": {"Tl1": 0.9, "Tl2": 1.89}, "mean_basin_volumes_Å3": {"K": 21.2, "Tl": 22.6, "F": 17.5}}, "structure": {"cell": {"a": 6.371, "b": 6.646, "c": 6.445, "alpha": 61.09, "beta": 59.76, "gamma": 60.46}, "sites": [["K", "2i", 0.2298, 0.2803, 0.246], ["Tl", "1a", 0, 0, 0], ["Tl", "1h", 0.5, 0.5, 0.5], ["F", "2i", 0.2026, 0.6394, 0.3447], ["F", "2i", 0.2043, 0.6373, 0.8143], ["F", "2i", 0.4209, 0.1566, 0.7092]], "relaxed_in": "r²SCAN", "starting_structure": "a calculated one from the Open Quantum Materials Database"}, "ground_state": {"method": "r²SCAN", "program": "our DFT code", "energy_above_hull_meV_per_atom": 39, "magnetic_order": "none"}, "notes_on_the_results": {"notes": ["The remaining notes are on the crystal's structure and ground state.", "Another structure of this formula, one from Alexandria in space group C2/c, lies 8 meV per atom below the crystal."]}, "run_times": {"this_property": ["Our DFT code, r²SCAN single point with Bader charges (10 atoms, 6×6×6 k-mesh): 11 s on 16 vCPUs (Intel Xeon)."]}}